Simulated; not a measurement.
{"formula": "Na(N2H4)2(BH4)", "space_group": "Cc", "property": "dielectric response", "method": {"name": "r²SCAN perturbation theory, at 0 K", "program": "dft"}, "notes": ["Harmonic stretches of bonds to H lie several per cent above the real ones.", "Any group that turns in the real crystal, and would add to the static permittivity, is held here in one orientation.", "The indices and the reflectance, at normal incidence, hold well below the gap and above the vibrations, and the polarisability is by Clausius and Mossotti's relation. A single permittivity is a mean over directions, and the single index and the reflectance follow from the mean electronic permittivity. The principal indices are listed lowest first, and the birefringence is their spread.", "Tensors have x along a and y in the plane of a and b, and a Born tensor is that of the atom at its site's listed position, with a row for each direction of the field. An element's sites are numbered in the structure's order.", "The listed frequencies are harmonic, at Γ and transverse, with each degenerate set given once. Stability away from Γ wasn't calculated.", "The static permittivity is for a cell that keeps its shape, so it leaves out any part from a piezoelectric strain.", "The remaining notes are on the crystal's structure and ground state.", "The gap in r²SCAN is typically 20 to 30% too narrow, by our tests."], "values": {"static_permittivity": 4.72, "electronic_permittivity": 2.34, "ionic_permittivity": 2.38, "refractive_index": 1.53, "principal_refractive_indices": [1.524, 1.528, 1.542], "birefringence": 0.018, "reflectance_below_the_gap": 0.044, "electronic_polarisability_Å3_per_formula_unit": 11.0, "static_permittivity_tensor": [[4.3, 0, 0.27], [0, 4.12, 0], [0.27, 0, 5.75]], "electronic_permittivity_tensor": [[2.37, 0, 0.02], [0, 2.33, 0], [0.02, 0, 2.33]], "born_charges_e": [{"site": "Na", "mean": 1.05, "tensor": [[1.0, 0, 0.05], [0.01, 1.05, 0], [0.02, 0.02, 1.12]]}, {"site": "B", "mean": 0.26, "tensor": [[0.25, -0.02, -0.02], [-0.04, 0.26, 0], [0, -0.01, 0.27]]}, {"site": "N1", "mean": -0.47, "tensor": [[-0.5, -0.08, 0], [-0.04, -0.52, -0.13], [0.14, -0.13, -0.38]]}, {"site": "N2", "mean": -0.44, "tensor": [[-0.54, 0.01, 0.16], [-0.01, -0.36, -0.03], [0.1, -0.17, -0.4]]}, {"site": "N3", "mean": -0.42, "tensor": [[-0.38, 0.05, -0.07], [-0.01, -0.52, -0.13], [0.06, -0.16, -0.36]]}, {"site": "N4", "mean": -0.45, "tensor": [[-0.51, -0.06, 0.14], [-0.01, -0.41, -0.03], [0.07, -0.16, -0.44]]}, {"site": "H1", "mean": -0.36, "tensor": [[-0.39, 0.06, -0.25], [0.08, -0.23, 0.08], [-0.21, 0.06, -0.45]]}, {"site": "H2", "mean": 0.21, "tensor": [[0.24, -0.04, -0.12], [-0.03, 0.2, 0.04], [-0.18, 0.03, 0.19]]}, {"site": "H3", "mean": 0.26, "tensor": [[0.45, 0.08, -0.06], [-0.03, 0.13, 0.07], [-0.06, 0.09, 0.2]]}, {"site": "H4", "mean": 0.19, "tensor": [[0.15, -0.06, 0.02], [-0.01, 0.23, 0.1], [0.07, 0.14, 0.19]]}, {"site": "H5", "mean": 0.24, "tensor": [[0.22, -0.1, -0.07], [-0.17, 0.32, -0.02], [-0.09, -0.04, 0.17]]}, {"site": "H6", "mean": -0.36, "tensor": [[-0.38, -0.01, 0.23], [-0.02, -0.19, 0.03], [0.17, 0.01, -0.5]]}, {"site": "H7", "mean": 0.23, "tensor": [[0.21, 0.03, 0.01], [0.03, 0.27, 0.07], [0.09, 0.11, 0.2]]}, {"site": "H8", "mean": -0.35, "tensor": [[-0.33, 0.24, 0.05], [0.25, -0.56, -0.04], [0.03, -0.05, -0.17]]}, {"site": "H9", "mean": 0.23, "tensor": [[0.2, -0.1, -0.06], [-0.13, 0.29, -0.05], [-0.11, -0.06, 0.2]]}, {"site": "H10", "mean": -0.33, "tensor": [[-0.39, -0.23, 0.02], [-0.23, -0.44, 0.01], [0, -0.01, -0.15]]}, {"site": "H11", "mean": 0.27, "tensor": [[0.45, -0.04, 0.05], [-0.1, 0.2, 0.04], [0.02, 0.09, 0.16]]}, {"site": "H12", "mean": 0.22, "tensor": [[0.24, 0.05, -0.06], [0.02, 0.28, 0.05], [-0.13, 0.01, 0.16]]}], "infrared_active_frequencies_cm-1": [68, 72, 79, 86, 87, 94, 111, 114, 119, 123, 131, 138, 146, 157, 157, 162, 165, 172, 176, 182, 191, 194, 207, 212, 216, 217, 223, 232, 234, 238, 244, 279, 280, 295, 313, 330, 333, 386, 410, 428, 454, 496, 527, 892, 893, 906, 912, 1077, 1079, 1081, 1088, 1089, 1112, 1113, 1115, 1126, 1129, 1133, 1142, 1161, 1170, 1223, 1224, 1257, 1258, 1337, 1340, 1348, 1351, 1353, 1356, 1366, 1374, 1642, 1647, 1656, 1662, 1675, 1677, 1682, 1704, 2339, 2346, 2367, 2375, 2383, 2385, 2457, 2458, 3402, 3403, 3410, 3410, 3416, 3416, 3420, 3421, 3483, 3483, 3486, 3487, 3488, 3489, 3499, 3499], "permittivity_that_each_adds": [0.02, 0.05, 0.01, 0.42, 0.01, 0.06, 0.02, 0.12, 0.06, 0.02, 0.36, 0.05, 0.02, 0.02, 0.02, 0.0, 0.06, 0.02, 0.04, 0.13, 0.01, 0.04, 0.02, 0.12, 0.16, 0.01, 0.0, 0.01, 0.02, 0.0, 0.0, 0.0, 0.0, 0.0, 0.01, 0.0, 0.0, 0.14, 0.12, 0.02, 0.01, 0.0, 0.0, 0.0, 0.02, 0.0, 0.0, 0.01, 0.0, 0.02, 0.01, 0.0, 0.01, 0.0, 0.0, 0.0, 0.0, 0.01, 0.0, 0.0, 0.0, 0.0, 0.0, 0.0, 0.0, 0.0, 0.0, 0.0, 0.0, 0.0, 0.0, 0.0, 0.0, 0.0, 0.0, 0.0, 0.0, 0.0, 0.0, 0.0, 0.0, 0.01, 0.0, 0.01, 0.0, 0.01, 0.0, 0.0, 0.0, 0.0, 0.0, 0.0, 0.0, 0.0, 0.0, 0.0, 0.0, 0.0, 0.0, 0.0, 0.0, 0.0, 0.0, 0.0, 0.0], "other_optical_frequencies_cm-1": [], "highest_polar_longitudinal_frequency_cm-1": 3501}, "structure": {"cell": {"a": 6.333, "b": 11.392, "c": 8.457, "beta": 101.6}, "sites": [["Na", "4a", 0, 0.077, 0.0011], ["B", "4a", 0.2232, 0.2515, 0.2496], ["N", "4a", 0.1973, 0.0924, 0.6558], ["N", "4a", 0.2127, 0.434, 0.668], ["N", "4a", 0.2918, 0.4086, 0.837], ["N", "4a", 0.2856, 0.0778, 0.8261], ["H", "4a", 0.0664, 0.2671, 0.14], ["H", "4a", 0.0751, 0.3874, 0.628], ["H", "4a", 0.0739, 0.1505, 0.6486], ["H", "4a", 0.1716, 0.373, 0.8855], ["H", "4a", 0.1712, 0.4797, 0.1619], ["H", "4a", 0.1683, 0.2473, 0.3803], ["H", "4a", 0.3085, 0.1323, 0.6023], ["H", "4a", 0.3119, 0.1597, 0.2255], ["H", "4a", 0.3362, 0.007, 0.3398], ["H", "4a", 0.3474, 0.3331, 0.2513], ["H", "4a", 0.405, 0.3448, 0.8411], ["H", "4a", 0.4192, 0.1293, 0.8564]], "relaxed_in": "r²SCAN", "starting_structure": "a calculated one from the Materials Cloud three-dimensional crystals database, as copied in the data set Massive Atomic Diversity"}, "ground_state": {"method": "r²SCAN", "program": "dft", "energy_above_hull_meV_per_atom": 227, "magnetic_order": "none"}, "notes_on_the_results": {"notes": ["Of the 2.38 that the ions add to the mean permittivity, 0.42 comes from the vibration at 86 cm⁻¹ (kinetic energy 38% N, 31% H and 23% B) and 0.36 from that at 131 cm⁻¹ (54% N, 25% H and 19% B). The polar vibrations' mean frequency, weighted by what each adds and taken over inverse squares, is 135 cm⁻¹. That leaves out those under 86 cm⁻¹, which together add only 0.07.", "The lowest optical vibration's kinetic energy is 48% N, 27% Na and 16% H, and the highest one's 91% H."], "on_the_method": {"known_error": "In our tests against measurements, in r²SCAN, electronic permittivities of main-group and closed-shell compounds were typically 4% too high (65 crystals), and static ones under 20 were 4% off (85, mostly measured at room temperature), but no tested crystal was molecular or hydrogen-bonded."}}, "run_times": {"this_property": ["r²SCAN DFPT Γ-point phonons, permittivity and Born charges with their ground state (36 atoms, 30 k-points, further k-points of its own for the field's response): 63 s on 16 vCPUs (Intel Xeon)."]}}